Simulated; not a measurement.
{"formula": "C14H8MnN8", "space_group": "C2/c", "property": "band gap and magnetic moments under pressure", "method": {"name": "r²SCAN+rVV10, from cells of slightly less and more volume with the shape and atoms relaxed, at 0 K", "program": "dft", "known_error": "In our tests of r²SCAN on nine mostly stiff crystals without moments, the gap's dE/d ln V was on average 1.0 eV from the measured one and its dE/dP 7 meV per GPa, though a soft crystal's error per GPa can be many times that, and those tests say nothing of a magnet's slopes."}, "notes": ["Its molecules, chains or layers are only weakly bound to one another, so the modulus, and any slope per GPa, is rough.", "The remaining notes are on the crystal's structure and ground state.", "Without a U, the gap in r²SCAN+rVV10 of a compound with moments on an open d shell can be several times too narrow.", "r²SCAN+rVV10 can choose the wrong magnetic order, or give one to a crystal that really has none."], "caution": "Some of these results are doubtful; see the notes after them.", "values": {"gap_slope_with_pressure_meV_per_GPa": -102, "gap_slope_with_log_volume_eV": 1.22, "least_direct_gap_slope_with_log_volume_eV": 1.2, "log_moment_slope_with_log_volume": -0.02, "hydrostatic_bulk_modulus_GPa": 12.0}, "structure": {"cell": {"a": 6.651, "b": 17.152, "c": 12.36, "beta": 89}, "sites": [["Mn", "4e", 0, 0.1266, 0.25], ["C", "8f", 0.0578, 0.2069, 0.6036], ["C", "8f", 0.0935, 0.303, 0.2814], ["C", "8f", 0.1347, 0.134, 0.6286], ["C", "8f", 0.1624, 0.2721, 0.6377], ["C", "8f", 0.1906, 0.3712, 0.3124], ["C", "8f", 0.2471, 0.5001, 0.1038], ["C", "8f", 0.2329, 0.4125, 0.965], ["N", "8f", 0.1636, 0.4439, 0.0526], ["N", "8f", 0.1668, 0.2325, 0.3077], ["N", "8f", 0.2173, 0.1215, 0.1132], ["N", "8f", 0.1897, 0.0498, 0.3415], ["H", "8f", 0.0791, 0.2137, 0.9415], ["H", "8f", 0.0598, 0.0811, 0.6038], ["H", "8f", 0.1091, 0.3305, 0.6209], ["H", "8f", 0.1317, 0.4278, 0.2916]], "relaxed_in": "r²SCAN+rVV10", "starting_structure": "a measured one from the Crystallography Open Database"}, "ground_state": {"method": "r²SCAN+rVV10", "program": "dft", "energy_above_hull_meV_per_atom": 252, "band_gap_eV": 1.57, "magnetic_order": "antiferromagnetic"}, "notes_on_the_results": {"notes": ["With 2% less and more volume (steps of 0.02 in ln V), and the shape and atoms relaxed, in the same magnetic order, the pressure changes by +0.26 and −0.22 GPa, which is a bulk modulus of 12.0 GPa. Each 1% of volume changes a by 0.21%, b by 0.32% and c by 0.47%, and the angles too.", "The r²SCAN+rVV10 gap changes by −27 meV when squeezed and by +22 meV when stretched, so dE/d ln V is 1.22 eV and dE/dP is −101.9 meV per GPa.", "The gap stays direct, so the least direct gap has nearly the same slope.", "The integral of the spin density's size, which is 0.16 μB per atom, changes by +0.05% when squeezed and by −0.04% when stretched, so d ln m/d ln V is −0.02.", "Its elastic constants didn't settle whether the structure is mechanically stable, and these results are for it with its symmetry kept.", "The remaining notes are on the crystal's structure and ground state.", "The crystal's relaxation moved far from the starting structure.", "Its volume ends 7% smaller than in the measured structure from which it began. The calculation leaves out thermal and zero-point expansion."]}, "run_times": {"this_property": ["r²SCAN+rVV10 relaxation in a fixed cell, 9 runs (62 atoms, 72 k-points, spin-polarised): from 2.2 min (4 steps) to 5.3 min (8 steps) on 16 vCPUs (AMD EPYC), summing to 33 min.", "r²SCAN+rVV10 single point with band energies, 3 runs (62 atoms, 72 k-points, bands at 27 k-points, spin-polarised): 84 to 94 s each on 16 vCPUs (AMD EPYC), summing to 4.4 min.", "Together these used 9.9 vCPU-hours."]}}